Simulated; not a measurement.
{"formula": "CdZnSi2P4", "space_group": "I-4", "property": "large polarons", "method": {"name": "r²SCAN, by Fröhlich's model and Feynman's solution of it, from the band masses, the Born charges and the vibrations at Γ", "program": "dft", "known_error": "In our tests on six simple semiconductors and halides, the electrons' coupling lay within 20% of the value that follows from measurements in five (listed by Devreese, arXiv:cond-mat/0004497) and was half of it in CuCl (whose measured phonon we took from memory), and holes, edges of d or f bands and compounds of Pb, Bi or Po weren't tested."}, "notes": ["Masses are in electron masses, at the polar phonons' energy from each band edge, and α is the Fröhlich coupling. The model leaves out short-range forces, which can trap a carrier whatever its α.", "Here k is in the reciprocal vectors of the cell that is given.", "The remaining notes are on the crystal's structure and ground state.", "The gap in r²SCAN is typically 20 to 30% too narrow, by our tests."], "structure": {"cell": {"a": 5.527, "c": 10.512}, "sites": [["Cd", "2a", 0, 0, 0], ["Zn", "2c", 0, 0.5, 0.25], ["Si", "2b", 0, 0, 0.5], ["Si", "2d", 0, 0.5, 0.75], ["P", "8g", 0.2183, 0.2385, 0.6304]], "relaxed_in": "r²SCAN", "starting_structure": "a calculated one from the Open Quantum Materials Database"}, "values": {"electron_frohlich_coupling": 0.223, "electron_polaron_binding_meV": 10, "electron_polaron_mass_m_e": 0.45, "hole_frohlich_coupling": 0.252, "hole_polaron_binding_meV": 12, "hole_polaron_mass_m_e": 0.57, "mean_longitudinal_polar_phonon_meV": 46}, "ground_state": {"method": "r²SCAN", "program": "dft", "energy_above_hull_meV_per_atom": 14, "magnetic_order": "none"}, "notes_on_the_results": {"notes": ["ε∞ is 9.63 and ε₀ is 11.8, and 1/ε∞ − 1/ε₀, as a mean over directions, is 0.0188. The longitudinal polar modes that screen most lie between 22 and 63 meV.", "Electrons, at Γ: the conductivity mass is 0.43, and α uses ⟨√m⟩² = 0.47. Summed over the polar modes, α is 0.22, and with a mean phonon of 46 meV the length √(ħ/2mω) is 13.3 Å. The polaron is bound by 10.4 meV, and its mass is 0.45. With the band's anisotropy, the coupling adds to the polaron's mass, to first order, as α = 0.25 would in a round band. By direction and band, the masses run from about 0.32 to 1.1 or more, so one mass stands for them only roughly. Another valley at a point near k = (0.18, 0, 1), 0.10 eV further from the gap, is left out.", "Holes, at Γ: the conductivity mass is 0.55, and α uses ⟨√m⟩² = 0.58. Summed over the polar modes, α is 0.25, and with a mean phonon of 46 meV the length √(ħ/2mω) is 11.9 Å. The polaron is bound by 11.6 meV, and its mass is 0.57. By direction and band, the masses run from about 0.20 to 1.3 or more, so one mass stands for them only roughly.", "Each band within 0.12 eV of an edge is calculated out to 0.4 Å⁻¹ from it, and interpolated smoothly between the calculated directions. The conductivity mass is from the carriers' mean squared speed in those bands, by Boltzmann's weights. Their kT is set to two fifths of the phonons' energy, so that a parabolic band's current would be carried at that energy.", "For the coupling and the range of masses, a band is taken as a parabola in each direction, which understates α and the polaron's mass where it flattens further out. Where it doesn't reach the phonons' energy, the parabola is fitted where it comes nearest to that, and is rough. In the coupling, a split-off band counts by its Boltzmann factor at 300 K, or is left out if it's over 0.04 eV away and flat in some direction. A polaron's mass is the conductivity mass times the factor that Feynman's whole solution gives for the ellipsoid that best fits its band."]}, "run_times": {"this_property": ["r²SCAN DFPT Γ-point phonons, permittivity and Born charges with their ground state (8 atoms, 5×5×5 k-mesh, further k-points of its own for the field's response): 24 s on 16 vCPUs (AMD EPYC).", "r²SCAN single point with band energies, 5 runs (8 atoms, 4×4×4 k-mesh): from 7 s (bands at 10 k-points) to 41 s (bands at 169 k-points) on 4 vCPUs, summing to 77 s.", "Together these used 12 vCPU-minutes."]}}